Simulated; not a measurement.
{"capacitor": "A film of tetragonal (P4mm) BaTiO₃ (001), 16 cation planes thick, ending in TiO₂ below and BaO above, at the polar bulk's lattice, between V(001) electrodes", "model": "It's a periodic stack at 0 K, which starts as one domain with abrupt, coherent interfaces, though the search may move their outermost anions. One slab of the electrode joins the film's top to the next image's bottom, which shorts the capacitor. The cell's area is 15.7 Å², each plane has 1 of the film's cations, and the electrodes are strained onto it. All but three planes at each face of the film move sideways as one, so in its middle the octahedra can't tilt, nor the film polarise in its plane. Each electrode is centred on the fourfold axis of a simple perovskite's cell, and the stack is held to whatever symmetry it has.", "method": "Plane-wave PAW DFT in VASP 6.6.1 at 520 eV, with 6 irreducible k-points, Gaussian smearing of 0.15 eV and no spin. For each face the learned potential PET-MAD proposed structures, from the registries that keep a simple perovskite's fourfold axis, at one orientation of the electrode. The whole stack's atoms and its third cell vector were then relaxed in r²SCAN+rVV10, with PET-MAD proposing the steps. Every other method is a single point on that structure. A barrier is the distance from the Fermi level to the film's band edge, extrapolated to its outermost cations along the straight line of the electrostatic potential at its middle's atoms, whose slope is the field. In a polar (001) fluorite that line is fitted with a tail from each face, which falls to 31% a plane, so its field is the one that the middle would have without the faces' distortions. r²SCAN+rVV10's edges are those of a crystal that repeats the film's middle, on a Γ-centred mesh and without spin–orbit coupling. Each other method's edges are those, moved by its difference from r²SCAN+rVV10 in the bulk. r²SCAN+rVV10, PBEsol, LDA and RPBE, whose gaps are too small, are each self-consistent in the whole stack. The values with HSE06's edges keep r²SCAN+rVV10's potential and Fermi level in the stack. The polarisation is the Berry phase of the crystal that repeats the middle, and the displacement field adds the electrons' response to the film's field, by PBEsol's optical permittivity. A layer's offset is null where it lacks a fifth or more of the bulk's anions. A contact is a pair within 1.2 times the sum of its covalent radii, and isn't a bond where anions lie between two metals.", "known_errors": "These ideal interfaces miss our marks against measured ones, which are rough, oxidised and full of defects. Our 52 barriers with HSE06's edges are a mean of 0.6 eV (28%) off, counting three that we couldn't calculate as wholly wrong, and their changes between electrodes 0.47 eV (94%), with 71% of signs right. In GaN the Fermi level always came out too near the valence band, by up to 1.2 eV. In our own tests, HSE06 in the whole stack differed from its edges alone by a mean of 0.15 eV, and by up to 0.7 (25%). An electrode twice as thick moved two stacks' barriers by up to 0.07 eV (3%), and Quantum ESPRESSO matched VASP's PBEsol barriers to a mean of 0.01 eV (under 1%). The barriers' changes on switching also miss our mark. Eight are a mean of 0.7 eV (130%) from measured ones, which is worse than guessing no change. SrRuO₃'s screening length on BaTiO₃ is 2.1 and 3.4 times two measured ones. An electrode twice as thick moved two stacks' changes by 0.05 eV (14 and 10%). Faces of nearly the same energy can have very different barriers, and the search can miss a lower one. Between HfO₂, Hf₀.₅Zr₀.₅O₂ and ZrO₂ on one electrode, beyond the usual shift between those films, 30% of the barriers differed by over 0.25 eV (14% of their mean), and the worst by 2.5 eV, which can reverse the change on switching. So such a difference may come from the face that was found, and not from the film or electrode.", "numerical_checks": {"polarised_upwards": "The relaxation took 18 DFT points, and left a largest force of 0.012 eV/Å. A single point with spin ended with moments of up to 1.47 µB, on V, and an energy 0.114 eV a cell lower. A finer k-mesh moves PBEsol's barriers by up to 0.071 eV (3.9% of its gap), and the voltage across the film from -0.376 to -0.420 V (by 12%). Spin moves r²SCAN+rVV10's barriers by up to 0.009 eV (0.4% of its gap), and the voltage across the film from -0.371 to -0.356 V (by 4%).", "polarised_downwards": "The relaxation took 15 DFT points, and left a largest force of 0.020 eV/Å. A single point with spin ended with moments of up to 1.45 µB, on V, and an energy 0.110 eV a cell lower. A finer k-mesh moves PBEsol's barriers by up to 0.070 eV (3.9% of its gap), and the voltage across the film from -0.347 to -0.388 V (by 12%). Spin moves r²SCAN+rVV10's barriers by up to 0.009 eV (0.4% of its gap), and the voltage across the film from -0.344 to -0.328 V (by 4%)."}, "doubts": ["The electrode is strained by up to 5.9%.", "Some of these results are doubtful; see the notes after them."], "the_film's_bulk": {"lattice": "stress-free", "atoms_in_its_cell": 5, "that_cell's_r²SCAN+rVV10_edges_A": [3.965, 3.965, 4.061], "angles_deg": [90.0, 90.0, 90.0], "gaps_eV": {"r²SCAN+rVV10": 2.23, "PBEsol": 1.83, "LDA": 1.78, "RPBE": 1.91, "TASK": 2.62, "HSE06": 3.33}, "the_polar_phase's_r²SCAN+rVV10_polarisation_across_the_film_uC_per_cm2": 34.4, "its_PBEsol_optical_permittivity": 5.65}, "the_electrodes": {"crystal": "bcc V", "face": "V(001)", "r²SCAN+rVV10_bulk_a_b_c_A": [2.979, 2.979, 2.979], "principal_strains_to_fit_the_film_percent": [-5.9, -5.9], "atomic_planes": 6, "atoms_in_its_first_plane": {"V": 2}}, "polarised_upwards": {"outcome": "Its polarisation reversed.", "between_the_outermost_cation_planes_A": 30.49, "r²SCAN+rVV10_in_the_middle": {"upward_polarisation_of_its_structure_at_no_field_uC_per_cm2": -36.9, "upward_displacement_field_uC_per_cm2": -37.6, "strain_across_the_film_percent": 0.4}, "r²SCAN+rVV10_cation_planes_from_the_bottom": {"height_A": [0.0, 2.01, 3.97, 6.04, 8.0, 10.1, 12.06, 14.16, 16.12, 18.23, 20.2, 22.31, 24.29, 26.4, 28.4, 30.49], "cations'_offset_above_their_layer's_anions_A": [-0.01, -0.08, -0.1, -0.11, -0.14, -0.12, -0.15, -0.13, -0.16, -0.15, -0.17, -0.17, -0.2, -0.21, -0.24, -0.56], "that_offset_in_the_bulk_A": [0.14, 0.13, 0.14, 0.13, 0.14, 0.13, 0.14, 0.13, 0.14, 0.13, 0.14, 0.13, 0.14, 0.13, 0.14, 0.13], "states_at_the_Fermi_level_per_eV_and_cation": [0.84, 0.008, 0.23, 0.0033, 0.22, 0.0027, 0.2, 0.0027, 0.22, 0.0033, 0.31, 0.0047, 0.46, 0.0062, 0.57, 0.031], "cations'_mean_Bader_charge_e": [1.81, 1.57, 2.27, 1.56, 2.28, 1.56, 2.28, 1.56, 2.28, 1.56, 2.27, 1.56, 2.25, 1.56, 2.21, 1.44]}, "r²SCAN+rVV10_interfaces": {"bottom": {"outermost_cations_to_the_electrode's_first_plane_A": 1.92, "that_plane's_buckling_A": 0.0, "outermost_non-metals'_heights_beyond_those_cations_A": {"O": [-0.01, -0.01]}, "contacts_from_the_film_to_the_electrode": [{"pair": "O–V", "per_nm2": 12.7, "shortest_and_mean_A": [1.93, 1.93]}, {"pair": "Ti–V", "per_nm2": 31.8, "shortest_and_mean_A": [2.76, 2.88]}, {"pair": "Ba–V", "per_nm2": 25.4, "shortest_and_mean_A": [4.4, 4.4]}], "Bader_charge_of_the_electrode's_nearer_half_e_per_nm2": 3.73, "outermost_non-metals'_mean_Bader_charges_e": {"O": -1.3}, "search": "Of 4 structures relaxed on PET-MAD, no other was distinct and low enough to try in DFT."}, "top": {"outermost_cations_to_the_electrode's_first_plane_A": 2.64, "that_plane's_buckling_A": 0.55, "outermost_non-metals'_heights_beyond_those_cations_A": {"O": [0.56]}, "contacts_from_the_film_to_the_electrode": [{"pair": "O–V", "per_nm2": 6.4, "shortest_and_mean_A": [1.8, 1.8]}, {"pair": "Ba–V", "per_nm2": 31.8, "shortest_and_mean_A": [2.91, 3.51]}], "Bader_charge_of_the_electrode's_nearer_half_e_per_nm2": 2.19, "outermost_non-metals'_mean_Bader_charges_e": {"O": -1.3}, "search": "Of 4 structures relaxed on PET-MAD, no other was distinct and low enough to try in DFT."}}, "r²SCAN+rVV10_structure": {"formula": "Ti8O24Ba8V12", "cell_A": [[3.965, 0.0, 0.0], [0.0, 3.965, 0.0], [1.983, 1.983, 43.059]], "atoms_x_y_z_A": "V 1.98 3.97 -5.05; V 3.97 1.98 -5.05; V 3.97 3.97 -3.54; V 1.98 1.98 -3.39; V 1.98 3.97 -1.92; V 3.97 1.98 -1.92; Ti 1.98 1.98 0.00; O 1.98 3.97 0.01; O 3.97 1.98 0.01; Ba 3.97 3.97 2.01; O 1.98 1.98 2.09; Ti 1.98 1.98 3.97; O 1.98 3.97 4.07; O 3.97 1.98 4.07; Ba 3.97 3.97 6.04; O 1.98 1.98 6.15; Ti 1.98 1.98 8.00; O 1.98 3.97 8.13; O 3.97 1.98 8.13; Ba 3.97 3.97 10.10; O 1.98 1.98 10.22; Ti 1.98 1.98 12.06; O 1.98 0.00 12.20; O 0.00 1.98 12.20; Ba 3.97 3.97 14.16; O 1.98 1.98 14.29; Ti 1.98 1.98 16.12; O 1.98 0.00 16.28; O 0.00 1.98 16.28; Ba 0.00 0.00 18.23; O 1.98 1.98 18.38; Ti 1.98 1.98 20.20; O 1.98 3.97 20.37; O 3.97 1.98 20.37; Ba 0.00 0.00 22.31; O 1.98 1.98 22.48; Ti 1.98 1.98 24.29; O 1.98 3.97 24.48; O 0.00 1.98 24.48; Ba 3.97 3.97 26.40; O 1.98 1.98 26.61; Ti 1.98 1.98 28.40; O 1.98 0.00 28.64; O 0.00 1.98 28.64; Ba 0.00 0.00 30.49; O 1.98 1.98 31.05; V 1.98 1.98 32.85; V 0.00 0.00 33.40; V 0.00 1.98 34.78; V 1.98 0.00 34.78; V 3.97 3.97 36.32; V 1.98 1.98 36.43"}}, "polarised_downwards": {"outcome": "It stays polar, with 106% of the bulk's polarisation across its middle.", "between_the_outermost_cation_planes_A": 30.46, "r²SCAN+rVV10_in_the_middle": {"upward_polarisation_of_its_structure_at_no_field_uC_per_cm2": -36.5, "upward_displacement_field_uC_per_cm2": -37.0, "strain_across_the_film_percent": 0.3}, "r²SCAN+rVV10_cation_planes_from_the_bottom": {"height_A": [0.0, 2.01, 3.97, 6.05, 8.01, 10.1, 12.06, 14.17, 16.13, 18.23, 20.2, 22.31, 24.28, 26.39, 28.38, 30.46], "cations'_offset_above_their_layer's_anions_A": [-0.01, -0.09, -0.1, -0.11, -0.13, -0.12, -0.15, -0.13, -0.15, -0.14, -0.17, -0.16, -0.19, -0.2, -0.23, -0.53], "that_offset_in_the_bulk_A": [-0.14, -0.13, -0.14, -0.13, -0.14, -0.13, -0.14, -0.13, -0.14, -0.13, -0.14, -0.13, -0.14, -0.13, -0.14, -0.13], "states_at_the_Fermi_level_per_eV_and_cation": [0.84, 0.0081, 0.23, 0.0032, 0.21, 0.0025, 0.18, 0.0024, 0.2, 0.003, 0.28, 0.0046, 0.46, 0.0062, 0.58, 0.031], "cations'_mean_Bader_charge_e": [1.81, 1.57, 2.27, 1.56, 2.28, 1.56, 2.28, 1.56, 2.28, 1.56, 2.27, 1.56, 2.26, 1.56, 2.21, 1.43]}, "r²SCAN+rVV10_interfaces": {"bottom": {"outermost_cations_to_the_electrode's_first_plane_A": 1.92, "that_plane's_buckling_A": 0.0, "outermost_non-metals'_heights_beyond_those_cations_A": {"O": [-0.01, -0.01]}, "contacts_from_the_film_to_the_electrode": [{"pair": "O–V", "per_nm2": 12.7, "shortest_and_mean_A": [1.93, 1.93]}, {"pair": "Ti–V", "per_nm2": 31.8, "shortest_and_mean_A": [2.76, 2.89]}, {"pair": "Ba–V", "per_nm2": 25.4, "shortest_and_mean_A": [4.4, 4.4]}], "Bader_charge_of_the_electrode's_nearer_half_e_per_nm2": 3.75, "outermost_non-metals'_mean_Bader_charges_e": {"O": -1.3}, "search": "Of 4 structures relaxed on PET-MAD, no other was distinct and low enough to try in DFT."}, "top": {"outermost_cations_to_the_electrode's_first_plane_A": 2.61, "that_plane's_buckling_A": 0.55, "outermost_non-metals'_heights_beyond_those_cations_A": {"O": [0.53]}, "contacts_from_the_film_to_the_electrode": [{"pair": "O–V", "per_nm2": 6.4, "shortest_and_mean_A": [1.8, 1.8]}, {"pair": "Ba–V", "per_nm2": 31.8, "shortest_and_mean_A": [2.89, 3.5]}], "Bader_charge_of_the_electrode's_nearer_half_e_per_nm2": 2.17, "outermost_non-metals'_mean_Bader_charges_e": {"O": -1.3}, "search": "Of 4 structures relaxed on PET-MAD, no other was distinct and low enough to try in DFT."}}, "r²SCAN+rVV10_structure": {"formula": "Ba8O24Ti8V12", "cell_A": [[3.965, 0.0, 0.0], [0.0, 3.965, 0.0], [-1.983, -1.983, 43.012]], "atoms_x_y_z_A": "V 1.98 0.00 -5.06; V 0.00 1.98 -5.06; V 0.00 0.00 -3.56; V 1.98 1.98 -3.41; V 1.98 0.00 -1.92; V 0.00 1.98 -1.92; Ti 1.98 1.98 0.00; O 1.98 0.00 0.01; O 0.00 1.98 0.01; Ba 0.00 0.00 2.01; O 1.98 1.98 2.10; Ti 1.98 1.98 3.97; O 1.98 0.00 4.08; O 0.00 1.98 4.08; Ba 0.00 0.00 6.05; O 1.98 1.98 6.16; Ti 1.98 1.98 8.01; O 1.98 0.00 8.14; O 0.00 1.98 8.14; Ba 0.00 0.00 10.10; O 1.98 1.98 10.23; Ti 1.98 1.98 12.06; O 1.98 0.00 12.21; O 0.00 1.98 12.21; Ba 0.00 0.00 14.17; O 1.98 1.98 14.30; Ti 1.98 1.98 16.13; O 1.98 0.00 16.28; O 0.00 1.98 16.28; Ba 0.00 0.00 18.23; O 1.98 1.98 18.38; Ti 1.98 1.98 20.20; O 1.98 0.00 20.37; O 0.00 1.98 20.37; Ba 0.00 0.00 22.31; O 1.98 1.98 22.47; Ti 1.98 1.98 24.28; O 1.98 0.00 24.47; O 0.00 1.98 24.47; Ba 0.00 0.00 26.39; O 1.98 1.98 26.59; Ti 1.98 1.98 28.38; O 1.98 0.00 28.62; O 0.00 1.98 28.62; Ba 0.00 0.00 30.46; O 1.98 1.98 30.99; V 1.98 1.98 32.80; V 0.00 0.00 33.35; V 0.00 1.98 34.72; V 1.98 0.00 34.72; V 0.00 0.00 36.25; V 1.98 1.98 36.37"}}, "notes_on_the_results": {"doubts": ["With the film polarised upwards, it didn't keep its starting state throughout. Its polarisation reversed.", "With the film polarised upwards, in r²SCAN+rVV10 a band edge at a face is past the Fermi level, so carriers have spilled into the film and fill its middle. ", "With the film polarised downwards, in r²SCAN+rVV10 a band edge at a face is past the Fermi level, so carriers have spilled into the film and fill its middle. "]}, "run_times": ["r²SCAN+rVV10 relaxation of the film's bulk crystal in VASP (5 atoms): 494 s on 32 vCPUs (AMD EPYC).", "r²SCAN+rVV10, PBEsol, LDA, RPBE, TASK band edges of the film's bulk crystal in VASP (5 atoms): 51 s on 32 vCPUs (AMD EPYC).", "HSE06 band edges of the film's bulk crystal in VASP (5 atoms): 881 s on 32 vCPUs (AMD EPYC).", "r²SCAN+rVV10 Berry phases and PBEsol optical permittivity of the film's bulk crystal in VASP (5 atoms): 1,003 s on 32 vCPUs (AMD EPYC).", "r²SCAN+rVV10 relaxation of an electrode's bulk crystal in VASP (2 atoms): 310 s on 16 vCPUs (AMD EPYC).", "search for an interface's structure with the learned potential PET-MAD, 4 runs (29 to 30 atoms): 21 to 32 s each on 8 vCPUs (Intel Xeon).", "first relaxation of a capacitor with the learned potential PET-MAD, 2 runs (52 atoms): 15 s each on 8 vCPUs (AMD EPYC).", "r²SCAN+rVV10 relaxation of a capacitor in VASP, with steps from PET-MAD, 4 runs (52 atoms): 799 to 2,670 s each on 32 vCPUs (AMD EPYC, Intel Xeon).", "r²SCAN+rVV10 single point of a capacitor in VASP, with Bader charges by critic2, 4 runs (52 atoms): 269 to 432 s each on 32 vCPUs (AMD EPYC, Intel Xeon).", "PBEsol, LDA, RPBE single points of a capacitor in VASP, 2 runs (52 atoms): 298 to 346 s each on 32 vCPUs (Intel Xeon).", "PBEsol single point of a capacitor in VASP, 2 runs (52 atoms): 164 to 182 s each on 32 vCPUs (AMD EPYC).", "r²SCAN+rVV10 single point of a capacitor with spin in VASP, 2 runs (52 atoms): 1,060 to 1,272 s each on 32 vCPUs (AMD EPYC).", "single points of a capacitor in VASP, with no result, 2 runs: 447 to 760 s each on 32 vCPUs (AMD EPYC, Intel Xeon).", "r²SCAN+rVV10 band edges and Berry phase of a crystal that repeats the film's middle in VASP, 2 runs (5 atoms): 130 to 228 s each on 32 vCPUs (AMD EPYC, Intel Xeon)."]}